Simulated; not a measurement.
{"formula": "Fe2NiPt3", "space_group": "P4/mmm", "property": "orbital make-up of the electronic states", "method": {"name": "r²SCAN, with Löwdin's projections of the states", "program": "our DFT code", "known_error": "In our tests on 61 crystals, our DFT code and VASP agreed within 0.05 eV on a centre and 1 point on a share nine times in ten, but another choice of orbitals often changes a share by 10 to 60% of itself, and typically moves a centre by 0.1 eV, or by 0.3 for an early metal's d and 0.7 for a metal's p."}, "notes": ["Our DFT code projects the states on free atoms' orbitals, made orthogonal by Löwdin's method, and our own script averages over energy, so counts and shares are approximate.", "A shell's centre is the mean energy of the middle 80% of its filled states, over all its element's atoms, and its marks are the means around their 10% and 90% points. Its count includes its share of the bonds, so a formally empty shell has one too.", "Energies are from the Fermi level, and states are counted down to −12 eV. A shell may have gaps between its marks, so its centre is a mean and needn't be a level. Weight in a distant band can pull a mark far out, and the centre too.", "Densities of states are of both spins, and are converged to about 5%, except beside narrow peaks and in dips. Those at the Fermi level are averaged over about 0.1 eV, so beside a steep edge they take in its tail.", "The rest of the states lies in shells that aren't named, such as most elements' outer s, or in no orbital, as between the atoms. Most metals' empty p shells aren't projected on, so their neighbours' counts and shares take in part of that weight.", "These states are calculated without spin–orbit coupling, which would split Pt 5d.", "The remaining notes are on the crystal's structure and ground state.", "r²SCAN puts the magnetic metals Cr, Fe and Co too low in energy beside many of their compounds, so one that has been made can seem unstable, most of all where that element is among its competing phases.", "r²SCAN can give a metal moments that are too large, or that the real one lacks, and can choose the wrong order."], "caution": "The crystal's structure or ground state is in some doubt; see the notes after the results.", "structure": {"cell": {"a": 2.718, "c": 11.081}, "sites": [["Fe", "2g", 0, 0, 0.331], ["Ni", "1a", 0, 0, 0], ["Pt", "1d", 0.5, 0.5, 0.5], ["Pt", "2h", 0.5, 0.5, 0.1631]], "relaxed_in": "r²SCAN", "starting_structure": "a calculated one from the Alexandria database"}, "values": {"filled_shells": {"Fe 3d": {"electrons_per_atom": 6.5, "centre_eV": -3.31, "lower_mark_eV": -5.6, "upper_mark_eV": -0.7}, "Ni 3d": {"electrons_per_atom": 8.7, "centre_eV": -2.01, "lower_mark_eV": -4.3, "upper_mark_eV": -0.6}, "Pt 5d": {"electrons_per_atom": 9.0, "centre_eV": -3.78, "lower_mark_eV": -6.1, "upper_mark_eV": -1.3}}, "states_at_the_fermi_level_per_eV_per_atom": 0.93, "mean_states_per_eV_per_atom_in_ranges_from_the_fermi_level": {"−1.5 to 0 eV": 1.15, "−0.3 to 0 eV": 0.82, "0 to 0.3 eV": 0.83, "0 to 1.5 eV": 0.74}, "shares_at_the_fermi_level_percent": {"Ni 3d": 38, "Fe 3d": 28, "Pt 5d": 23, "the rest": 12}, "states_at_the_fermi_level_per_eV_per_atom_of_its_element": {"Fe 3d": 0.78, "Ni 3d": 2.1, "Pt 5d": 0.42}}, "ground_state": {"method": "r²SCAN", "program": "our DFT code", "energy_above_hull_meV_per_atom": 51, "magnetic_order": "ferromagnetic"}, "notes_on_the_results": {"notes": ["Within 1.5 eV of the Fermi level the density of states, per eV and atom and averaged over about 0.1 eV, is highest (1.57) at the lower end of that range. Within 1.5 eV of the Fermi level it is lowest (0.48) at +0.60 eV.", "The remaining notes are on the crystal's structure and ground state.", "Another structure of this formula, one from Alexandria in space group Cmmm, lies 43 meV per atom below the crystal."]}, "run_times": {"this_property": ["Our DFT code, r²SCAN single point with density of states (6 atoms, 676 k-points, 3,456-point k-mesh for the density of states, spin-polarised): 24 s on 16 vCPUs (AMD EPYC)."]}}